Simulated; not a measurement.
{"formula": "Mg3In4", "space_group": "I4/mmm", "property": "optical response and colour of a metal", "method": {"name": "r²SCAN", "program": "dft", "known_error": "In our tests on 21 metals, its reflectance near 633 nm missed the measured one by 4 percentage points in the median, but by 19 to 28 in copper, TiN and AuAl₂, and in an earlier test by 38 in VN."}, "notes": ["The spectrum is that of independent particles, without local fields or spin–orbit coupling. The free electrons' damping isn't calculated, but taken as 0.1 eV. The transitions between bands are smeared by 0.1 eV, and their lifetimes, which would smooth peaks and dips, are left out.", "A reflectance is a flat surface's at normal incidence, and the colour is that of its mirror reflection in daylight. They and ε are means over polarisations. The film is free-standing and has that mean ε, and the sunlight is AM1.5G. The sphere is far smaller than the wavelength, and a value for a range is a mean over photon energy.", "The lowest plasmon is taken as the first energy at which ε₁ rises through zero with an ε₂ under 2, or under 5 if that zero is sharp. The strongest peak of energy loss can lie far higher. Over 8 eV ε₁ often grazes zero, so the plasmon can be many eV wide, and another zero could have counted. Its energy hasn't been tested against measurement."], "structure": {"cell": {"a": 3.982, "c": 21.156}, "sites": [["Mg", "2a", 0, 0, 0], ["Mg", "4e", 0, 0, 0.2868], ["In", "4e", 0, 0, 0.1445], ["In", "4e", 0, 0, 0.4287]], "relaxed_in": "r²SCAN", "starting_structure": "a calculated one from the Alexandria database"}, "values": {"unscreened_plasma_energy_of_free_electrons_eV": 8.0, "least_unscreened_plasma_energy_over_polarisations_eV": 7.26, "polarisation_of_plasmon_and_onset": "across c", "lowest_plasmon_eV": 11.28, "interband_onset_eV": null, "reflectance_percent": {"450 nm": 88, "550 nm": 88, "633 nm": 87, "650 nm": 87}, "permittivity_at_633_nm": {"ε1": -38, "ε2": 19}, "interband_ε2": {"0.5 eV": 119, "0.75 eV": 80, "1 eV": 49, "1.25 eV": 58, "1.5 eV": 44, "2 eV": 17, "3 eV": 4.6, "5 eV": 1.0}, "plasmonic_quality_−ε1/ε2_at_633_nm": 2.0, "colour_CIELAB": {"L*": 95, "a*": 0, "b*": 0, "C*": 0}, "sunlight_absorbed_by_an_opaque_piece_percent": 13, "daylight_through_a_10_nm_film_percent": 15, "width_of_hyperbolic_range_eV": 0.0, "absorption_of_a_small_sphere_in_water_um2_per_um3": {"400 to 700 nm": 4.6, "700 to 1350 nm": 1.4}, "mean_interband_ε2_from_800_to_2500_nm": 67}, "ground_state": {"method": "r²SCAN", "program": "dft", "energy_above_hull_meV_per_atom": 68, "magnetic_order": "none"}, "notes_on_the_results": {"notes": ["The free electrons' plasma energy is 8.00 eV (8.3 across c and 7.3 along c). The plasmon is given for light polarised across c, where the crystal conducts best. With the transitions between bands, the lowest plasmon lies at 11.28 eV, where that polarisation's ε₁ rises through zero and ε₂, with the free electrons' part, is 0.12.", "For light polarised across c, the ε₂ of the transitions between bands is already over 1 at 0.3 eV, the lowest energy that is looked at, so no onset is given. A clear window, in which it stays under 1 just above the plasmon, is looked for only where the plasmon lies under 5 eV.", "The absorption of a small sphere of it in water has no strong, clear peak between 0.5 and 5 eV, but rises to 132 μm² per μm³ by 5 eV. The sphere's plasmon needs ε₁ near −3.5 and a small ε₂.", "The remaining notes are on the crystal's structure and ground state.", "The crystal lies 68 meV per atom above another structure of this formula, one built by analogy with a form of Mg₃Ag₂In₂, in space group Cmmm."]}, "run_times": {"this_property": ["r²SCAN single point with independent-particle optics (7 atoms, 400 k-points, 100-point k-mesh for the optics, 93 bands, k·p interpolation between the k-points): 44 s on 4 vCPUs (Intel Xeon)."]}}